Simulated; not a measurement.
{"formula": "Ti2Ir5Ge", "space_group": "Pbam", "property": "plasma frequency and Fermi velocity", "method": {"name": "r²SCAN", "program": "The DFT code and BoltzTraP2 26.3.1", "known_error": "In our tests on 28 metals, its plasma frequencies missed the measured ones by 13% in the median and were mostly too high, most of all in the magnets Fe and FeSn, at 1.7 and 2.6 times the measured."}, "notes": ["BoltzTraP2 interpolated the bands from 165 irreducible k-points. The sums over the Fermi surface are at 300 K, without spin–orbit coupling. The plasma frequency is Drude's, unscreened. All electrons are taken to have one mean free path λ, which isn't calculated. Correlations that make electrons heavier are left out."], "structure": {"cell": {"a": 5.427, "b": 10.73, "c": 3.932}, "sites": [["Ti", "4g", 0.1888, 0.1393, 0], ["Ir", "2b", 0, 0, 0.5], ["Ir", "4g", 0.1988, 0.3872, 0], ["Ir", "4h", 0.0527, 0.7496, 0.5], ["Ge", "2d", 0, 0.5, 0.5]], "relaxed_in": "r²SCAN", "starting_structure": "a calculated one from the Alexandria database"}, "values": {"plasma_frequency_eV": 2.45, "rms_fermi_velocity_1e5_m_per_s": 2.98, "resistivity_times_mean_free_path_1e-16_ohm_m2": 26.5, "lowest_plasma_frequency_eV": 2.05, "highest_plasma_frequency_eV": 2.98, "resistivity_times_mean_free_path_along_best_axis_1e-16_ohm_m2": 18.6, "resistivity_times_mean_free_path_along_worst_axis_1e-16_ohm_m2": 38.4}, "ground_state": {"method": "r²SCAN", "program": "dft", "energy_above_hull_meV_per_atom": 0, "magnetic_order": "none"}, "notes_on_the_results": {"notes": ["The plasma frequency is 2.98 eV along a, 2.21 along c and 2.05 along b, with a root mean square of 2.45. On their own k-mesh, these sums have 0.37 states per eV and atom at the Fermi level.", "The resistivity times λ is 18.6 × 10⁻¹⁶ Ω m² along a, 29.9 along c and 38.4 along b, with a harmonic mean of 26.5."]}, "run_times": {"this_property": ["r²SCAN single point with band energies, 3 runs (16 atoms, 192 k-points): from 12 s (bands at 64 k-points) to 40 s (bands at 165 k-points) on 16 vCPUs, summing to 90 s.", "BoltzTraP2, band interpolation and Boltzmann transport, 2 runs (16 atoms, 7 bands): 2 s (64 irreducible k-points) and 2 s (165 irreducible k-points) on 4 vCPUs (AMD EPYC).", "Together these used 24 vCPU-minutes."]}}